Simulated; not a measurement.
{"formula": "Ni5RuPt4", "space_group": "P4/mmm", "property": "orbital make-up of the electronic states", "method": {"name": "r²SCAN, with Löwdin's projections of the states", "program": "our DFT code", "known_error": "In our tests on 61 crystals, our DFT code and VASP agreed within 0.05 eV on a centre and 1 point on a share nine times in ten, but another choice of orbitals often changes a share by 10 to 60% of itself, and typically moves a centre by 0.1 eV, or by 0.3 for an early metal's d and 0.7 for a metal's p."}, "notes": ["Our DFT code projects the states on free atoms' orbitals, made orthogonal by Löwdin's method, and our own script averages over energy, so counts and shares are approximate.", "A shell's centre is the mean energy of the middle 80% of its filled states, over all its element's atoms, and its marks are the means around their 10% and 90% points. Its count includes its share of the bonds, so a formally empty shell has one too.", "Energies are from the Fermi level, and states are counted down to −12 eV. A shell may have gaps between its marks, so its centre is a mean and needn't be a level. Weight in a distant band can pull a mark far out, and the centre too.", "Densities of states are of both spins, and are converged to about 5%, except beside narrow peaks and in dips. Those at the Fermi level are averaged over about 0.1 eV, so beside a steep edge they take in its tail.", "The rest of the states lies in shells that aren't named, such as most elements' outer s, or in no orbital, as between the atoms. Most metals' empty p shells aren't projected on, so their neighbours' counts and shares take in part of that weight.", "These states are calculated without spin–orbit coupling, which would split Pt 5d.", "The remaining notes are on the crystal's structure and ground state.", "r²SCAN can give a metal moments that are too large, or that the real one lacks, and can choose the wrong order."], "caution": "The crystal's structure or ground state is in some doubt; see the notes after the results.", "structure": {"cell": {"a": 2.684, "c": 17.858}, "sites": [["Ni", "1a", 0, 0, 0], ["Ni", "2g", 0, 0, 0.2022], ["Ni", "2g", 0, 0, 0.4055], ["Ru", "1d", 0.5, 0.5, 0.5], ["Pt", "2h", 0.5, 0.5, 0.1014], ["Pt", "2h", 0.5, 0.5, 0.3033]], "relaxed_in": "r²SCAN", "starting_structure": "a calculated one from the Alexandria database"}, "values": {"filled_shells": {"Ni 3d": {"electrons_per_atom": 8.7, "centre_eV": -2.03, "lower_mark_eV": -4.3, "upper_mark_eV": -0.5}, "Ru 4d": {"electrons_per_atom": 7.2, "centre_eV": -3.18, "lower_mark_eV": -5.3, "upper_mark_eV": -0.7}, "Pt 5d": {"electrons_per_atom": 9.0, "centre_eV": -3.76, "lower_mark_eV": -6.1, "upper_mark_eV": -1.0}}, "states_at_the_fermi_level_per_eV_per_atom": 0.95, "mean_states_per_eV_per_atom_in_ranges_from_the_fermi_level": {"−1.5 to 0 eV": 1.65, "−0.3 to 0 eV": 1.09, "0 to 0.3 eV": 0.95, "0 to 1.5 eV": 0.72}, "shares_at_the_fermi_level_percent": {"Ni 3d": 57, "Pt 5d": 22, "Ru 4d": 12, "the rest": 9}, "states_at_the_fermi_level_per_eV_per_atom_of_its_element": {"Ni 3d": 1.07, "Ru 4d": 1.18, "Pt 5d": 0.53}}, "ground_state": {"method": "r²SCAN", "program": "our DFT code", "energy_above_hull_meV_per_atom": 50, "magnetic_order": "ferromagnetic", "kind_of_order_is_decided_in_this_method": false}, "notes_on_the_results": {"notes": ["Within 1.5 eV of the Fermi level the density of states, per eV and atom and averaged over about 0.1 eV, is highest (2.11) at −1.15 eV. Within 1.5 eV of the Fermi level it is lowest (0.24) at the upper end of that range.", "The remaining notes are on the crystal's structure and ground state.", "The magnetic order is undecided, since the lowest states are too close to rank with confidence."]}, "run_times": {"this_property": ["Our DFT code, r²SCAN single point with density of states (10 atoms, 507 k-points, 2,304-point k-mesh for the density of states, spin-polarised): 54 s on 16 vCPUs (AMD EPYC)."]}}